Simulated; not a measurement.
{"formula": "SrPt2Al", "space_group": "R-3m", "property": "surface energy and work function", "of": {"face": "(0 1 -1 2)", "termination": "Pt2Al, with Sr at 0.27 Å beneath it as cut"}, "method": {"name": "r²SCAN on a slab", "program": "dft", "known_error": "In our r²SCAN tests, work functions were 0.2 eV too low on average and up to 0.7 (37 faces of 16 crystals), and five elements' mean surface energies within 21% of measurement; compounds' are untested."}, "notes": ["The surface stress is rough: in our test on one face of a metal, it went from 0.8 to 1.9 N/m with the mesh and the thickness.", "The cut breaks 20.0 Sr–Pt (3.21 to 3.45 Å), 8.0 Pt–Al (2.53 Å), 8.0 Pt–Pt (2.87 Å), 8.0 Sr–Al (3.31 to 3.37 Å) and 4.0 Sr–Sr (3.56 Å) bonds per nm², for the two new faces together.", "The slab is bare and stoichiometric. A learned potential (PET-OMat) chose its cut and starting positions, from which r²SCAN relaxed it. A reconstruction may have been missed, and no other thickness was tried.", "The values leave out spin–orbit coupling."], "values": {"surface_energy_J_per_m2": 1.22, "work_function_eV": 3.42, "tensile_surface_stress_averaged_over_directions_N_per_m": 2.1, "outer_atoms_move_out_from_slab_middle_A": {"Al": -0.02, "Pt": -0.27}}, "structure": {"cell": {"a": 5.726, "c": 24.248}, "sites": [["Sr", "3a", 0, 0, 0], ["Sr", "6c", 0, 0, 0.1395], ["Pt", "18h", 0.1661, 0.8339, 0.4127], ["Al", "3b", 0, 0, 0.5], ["Al", "6c", 0, 0, 0.3329]], "relaxed_in": "r²SCAN", "starting_structure": "a guess, made by putting other elements into another crystal's structure, and relaxing or resizing it with learned potentials", "slab": {"atoms": 36, "thickness_A": 13.8, "surface_cell": {"a": 5.73, "b": 8.73, "gamma": 90.0}}}, "ground_state": {"method": "r²SCAN", "program": "dft", "energy_above_hull_meV_per_atom": 6, "magnetic_order": "none"}, "run_times": {"this_property": ["The learned potential PET-OMat, first guess at the structure, which DFT may not use (12 atoms): 7 s on 4 vCPUs (Intel Xeon).", "The learned potential PET-OMat, screening and relaxations of candidate slabs, 3 runs (at most 112 atoms): from 45 s (1 face) to 3.3 min (13 faces) on 16 vCPUs, summing to 5.6 min.", "r²SCAN relaxation in a fixed cell, 5 runs (cell with vacuum): from 32 s (24 atoms, 49 k-points, 4 steps) to 3.5 min (72 atoms, 20 k-points, 6 steps) on 16 vCPUs, summing to 8.4 min.", "r²SCAN single point, 10 runs: from 24 s (12 atoms, 900 k-points) to 4.6 min (48 atoms, 60 k-points, cell with vacuum) on 16 vCPUs, summing to 20 min.", "Together these used 9.1 vCPU-hours.", "These runs were for 5 cuts of its faces together."]}}